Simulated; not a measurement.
{"material": "amorphous SiO₂/largely crystalline HfO₂ with an oxide layer of 50% Ba and 50% Th", "family": "dipole layers between amorphous silica and largely crystalline hafnia", "design": {"dopant": "Ba", "codopant": "Th", "share": 50}, "added_cations_1e14_per_cm2": {"Ba": 3.63, "Th": 3.63}, "method": "Learned potentials made this structure. NEP89 quenched the two films, and PET-MAD relaxed them, and then, with every mass set to 25 u, melted the middle of the stack at 5000 K, held it at 3200 K for 4.5 ps, cooled it to 1400 K in 9 ps and then to 100 K, and relaxed it. r²SCAN at 500 eV (PAW, Γ point, dipole correction) then relaxed it for up to 12 steps, towards 0.12 eV/Å. Atoms tagged 0 stayed where the potentials put them, and those tagged 2 moved as one body. The undoped stacks' and crystalline oxides' values were calculated beforehand in the DFT code, with the same PAW files. A threshold shift is the vacuum step of a blank, which is the same stack with a layer of HfO₂, less this stack's.", "check_against_measurements": "This method missed its check: for six elements, differences between mean shifts were 0.32 V off, where 0.25 was allowed and predicting no change gives 0.44. That supports a large change's direction, and not its size. The other quantities are unchecked. No measured shift was compared for Ba. No measured shift was compared for Th.", "limits": "There is no silicon channel, gate metal or fixed charge, and the layer was put at the interface by hand. The potentials have no explicit long-range electrostatics. PET-MAD's energies favour large dipoles more than r²SCAN's do, so it probably exaggerates differences between layers. The slab's free faces can set its gap. The melt's height is fixed by an assumed volume for each oxide, which the added thickness mostly repeats.", "note": "This is one small glass. Its step scatters from glass to glass by 0.6 to 1.2 V, depending on the layer, so only the mean of many is a prediction. A state's shares are as the DFT code divides it among the atoms, and another division would give other shares.", "zero_of_the_shifts": "The blank only adds HfO₂ to HfO₂, which should shift nothing, yet its vacuum step lies 0.26 ± 0.05 V from that of the stack with no layer, for an unknown cause. So the zero of these shifts is unsure by about that much, and those from the blank were mostly more negative than the measured ones.", "threshold_shift_of_all_cells_V": {"mean": -1.018, "standard_error": 0.074, "cells": 128, "mean_from_the_stack_with_no_layer": -0.753}, "r2SCAN": {"vacuum_step_hafnia_less_silica_eV": -0.813, "slab_gap_eV": 3.97, "highest_filled_state_shares": {"Si": 0.0, "O": 0.94, "Hf": 0.05, "Ba": 0.0, "Th": 0.0}, "lowest_empty_state_shares": {"Si": 0.03, "O": 0.54, "Hf": 0.12, "Ba": 0.1, "Th": 0.21}, "threshold_shift_V": -1.119, "largest_force_left_eV_per_angstrom": 0.105, "dopants": {"Ba": {"effective_coordination_number": 5.66, "oxygen_bond_angstrom": 2.699, "share_of_its_oxygens_on_Si": 0.62, "share_of_its_oxygens_on_Hf": 0.48}, "Th": {"effective_coordination_number": 5.86, "oxygen_bond_angstrom": 2.335, "share_of_its_oxygens_on_Si": 0.61, "share_of_its_oxygens_on_Hf": 0.33}}, "Si_O_Si_bridges": 39, "oxygens_on_one_Si": 18, "O_O_bonds": 0}, "structure_from_the_learned_potentials": {"cell_angstrom": [10.5, 10.5, 30.0], "elements": "Si O O O O Si Si O O O Si O Si O O Si Si O Si Si O O O O O O O Si O O Si O O O O O O O Si O Si Si O O Si O Si O O O O Si O O O O Si O O O Si O O Si O O Si O O Si Si Si O Hf Hf O O O O O O O O Hf O Hf O O O O O Hf O Hf O Hf O O O O O Hf Hf O O Hf Hf O O O O O Hf Hf O O O O Hf Hf O O O O Hf Hf O O O O Hf Hf O O Hf Hf O Hf Hf O O O Hf O Ba O Th O O O O Ba O O O Th O Ba Th O Th O Ba O", "tags": "00000101101101110010101010110010110000110110010101101101111000011010010022122212111111222121212112212111221211122211112212211211122222211221221111111111111111111111", "positions_angstrom": [[2.89, 8.423, 5.976], [7.888, 6.806, 6.324], [8.286, 2.009, 7.302], [9.665, 8.575, 5.828], [4.387, 8.602, 5.4], [7.251, 5.366, 12.309], [6.776, 9.222, 8.857], [4.368, 4.017, 9.417], [10.16, 3.765, 9.949], [8.072, 8.752, 7.993], [8.134, 0.416, 11.278], [8.676, 1.807, 10.671], [1.938, 3.24, 7.043], [3.857, 4.077, 15.645], [8.183, 5.192, 11.009], [9.427, 5.218, 9.996], [1.843, 8.073, 8.517], [3.144, 2.26, 6.563], [9.946, 0.028, 17.285], [1.388, 6.0, 6.517], [5.404, 1.97, 10.756], [4.971, 0.527, 5.81], [5.157, 1.973, 13.637], [1.742, 9.541, 5.618], [4.771, 6.422, 17.503], [8.966, 5.626, 8.512], [1.732, 6.924, 12.488], [1.51, 6.693, 10.941], [0.643, 9.047, 7.976], [0.4, 2.81, 6.738], [10.155, 2.17, 10.192], [2.182, 4.626, 6.28], [6.349, 7.933, 9.778], [6.661, 3.881, 12.676], [7.006, 9.18, 5.565], [5.868, 2.868, 6.255], [1.496, 6.551, 8.049], [10.315, 5.756, 6.22], [2.114, 2.121, 12.157], [10.494, 6.277, 10.574], [8.16, 8.385, 6.399], [6.74, 2.445, 13.419], [7.206, 1.11, 12.52], [10.125, 0.452, 6.348], [8.85, 5.644, 6.888], [0.67, 1.782, 11.421], [0.329, 9.528, 6.438], [1.836, 8.101, 10.124], [4.987, 1.571, 8.314], [7.892, 6.066, 13.585], [5.709, 7.019, 15.098], [9.874, 1.693, 7.32], [7.066, 10.354, 10.062], [2.27, 2.683, 13.66], [2.157, 7.042, 5.54], [5.898, 6.223, 11.806], [5.83, 7.793, 11.313], [2.572, 5.612, 10.35], [6.554, 10.044, 14.868], [5.635, 9.435, 7.73], [4.702, 1.822, 6.721], [6.578, 3.609, 8.616], [3.113, 8.473, 7.593], [4.512, 7.368, 16.118], [2.719, 3.288, 11.226], [1.97, 3.516, 8.627], [2.845, 4.111, 9.847], [10.328, 1.296, 8.804], [8.047, 4.34, 6.424], [5.396, 2.761, 9.367], [7.188, 3.207, 7.146], [5.518, 9.542, 6.117], [3.306, 2.135, 22.772], [10.306, 0.665, 24.165], [2.823, 9.996, 17.103], [6.802, 2.135, 22.777], [5.051, 4.622, 24.542], [5.057, 7.064, 24.593], [5.18, 8.745, 20.951], [5.058, 9.872, 24.538], [10.3, 6.695, 18.769], [6.548, 0.834, 18.662], [8.644, 8.585, 20.79], [3.171, 10.275, 20.45], [3.08, 6.693, 15.653], [3.059, 5.049, 17.179], [10.303, 4.663, 22.585], [10.3, 7.386, 22.78], [10.311, 9.914, 22.581], [1.354, 0.674, 20.323], [1.558, 9.869, 24.536], [1.522, 7.6, 19.229], [3.303, 4.664, 22.586], [3.334, 4.539, 20.484], [10.304, 2.138, 22.779], [6.739, 4.559, 20.386], [3.379, 8.681, 19.123], [3.304, 7.384, 22.782], [8.552, 4.622, 24.541], [1.587, 8.257, 17.321], [6.808, 7.382, 22.774], [3.786, 2.122, 15.094], [5.191, 7.507, 19.361], [4.967, 5.935, 20.512], [1.558, 1.811, 24.588], [3.307, 0.665, 24.163], [4.995, 2.119, 18.91], [8.55, 7.067, 24.6], [4.945, 0.791, 20.585], [7.455, 2.589, 14.838], [5.036, 1.904, 16.702], [3.31, 9.909, 22.582], [6.804, 5.916, 24.169], [8.552, 3.252, 23.067], [7.224, 6.235, 19.292], [6.747, 8.78, 18.86], [6.448, 3.588, 18.635], [2.573, 5.965, 19.187], [6.803, 0.667, 24.168], [8.554, 8.502, 23.065], [8.38, 3.651, 20.902], [1.552, 4.619, 24.541], [8.558, 9.875, 24.533], [3.052, 0.336, 15.302], [8.506, 7.674, 18.85], [1.553, 8.5, 23.065], [1.149, 4.951, 16.788], [1.426, 8.659, 20.902], [3.407, 0.734, 18.55], [5.052, 1.816, 24.595], [5.053, 3.255, 23.067], [5.057, 8.5, 23.066], [1.548, 7.061, 24.594], [6.804, 9.912, 22.584], [10.299, 5.915, 24.17], [6.761, 10.24, 20.408], [1.745, 3.524, 20.944], [1.555, 3.253, 23.065], [3.301, 5.914, 24.172], [5.013, 3.359, 20.835], [8.552, 1.815, 24.594], [6.805, 4.66, 22.586], [10.13, 10.182, 20.579], [10.053, 7.914, 14.439], [0.918, 9.41, 12.797], [4.448, 8.874, 16.611], [5.028, 0.126, 11.998], [2.892, 0.696, 12.089], [9.892, 9.461, 18.6], [4.388, 8.531, 11.426], [0.964, 0.284, 16.915], [10.301, 3.142, 19.413], [8.958, 9.844, 16.168], [8.526, 0.757, 20.584], [8.495, 7.114, 16.771], [0.223, 6.873, 16.171], [9.19, 1.418, 17.619], [3.634, 5.442, 13.302], [7.15, 0.894, 16.488], [6.672, 8.723, 12.36], [7.758, 8.275, 14.476], [9.162, 9.902, 11.886], [6.857, 4.908, 16.439], [3.544, 3.653, 18.575]]}, "structure_after_r2SCAN": {"cell_angstrom": [10.5, 10.5, 30.0], "elements": "Si O O O O Si Si O O O Si O Si O O Si Si O Si Si O O O O O O O Si O O Si O O O O O O O Si O Si Si O O Si O Si O O O O Si O O O O Si O O O Si O O Si O O Si O O Si Si Si O Hf Hf O O O O O O O O Hf O Hf O O O O O Hf O Hf O Hf O O O O O Hf Hf O O Hf Hf O O O O O Hf Hf O O O O Hf Hf O O O O Hf Hf O O O O Hf Hf O O Hf Hf O Hf Hf O O O Hf O Ba O Th O O O O Ba O O O Th O Ba Th O Th O Ba O", "tags": "00000101101101110010101010110010110000110110010101101101111000011010010022122212111111222121212112212111221211122211112212211211122222211221221111111111111111111111", "positions_angstrom": [[2.89, 8.423, 5.976], [7.888, 6.806, 6.324], [8.286, 2.009, 7.302], [9.665, 8.575, 5.828], [4.387, 8.602, 5.4], [7.12, 5.269, 12.24], [6.776, 9.222, 8.857], [4.373, 4.022, 9.461], [10.135, 3.776, 9.954], [8.072, 8.752, 7.993], [8.019, 0.49, 11.201], [8.513, 1.898, 10.574], [1.938, 3.24, 7.043], [3.408, 3.864, 15.479], [8.195, 5.203, 11.053], [9.41, 5.231, 10.0], [1.843, 8.073, 8.517], [3.144, 2.26, 6.563], [9.185, -0.291, 16.99], [1.388, 6.0, 6.517], [5.349, 1.91, 10.769], [4.971, 0.527, 5.81], [4.892, 2.022, 13.54], [1.742, 9.541, 5.618], [4.018, 6.218, 17.21], [8.966, 5.626, 8.512], [1.627, 6.985, 12.494], [1.458, 6.732, 10.946], [0.643, 9.047, 7.976], [0.4, 2.81, 6.738], [10.034, 2.177, 10.155], [2.182, 4.626, 6.28], [6.343, 7.865, 9.67], [6.516, 3.785, 12.494], [7.006, 9.18, 5.565], [5.868, 2.868, 6.255], [1.496, 6.551, 8.049], [10.315, 5.756, 6.22], [1.933, 2.055, 12.065], [10.453, 6.319, 10.547], [8.16, 8.385, 6.399], [6.491, 2.407, 13.311], [7.099, 1.084, 12.504], [10.125, 0.452, 6.348], [8.85, 5.644, 6.888], [0.521, 1.706, 11.353], [0.329, 9.528, 6.438], [1.852, 8.095, 10.111], [4.987, 1.571, 8.314], [7.598, 5.86, 13.648], [4.978, 6.778, 14.814], [9.874, 1.693, 7.32], [6.987, 10.349, 10.03], [1.868, 2.753, 13.513], [2.157, 7.042, 5.54], [5.814, 6.127, 11.672], [5.774, 7.689, 11.168], [2.488, 5.554, 10.433], [5.731, 9.985, 14.376], [5.635, 9.435, 7.73], [4.702, 1.822, 6.721], [6.578, 3.609, 8.616], [3.113, 8.473, 7.593], [3.732, 7.1, 15.805], [2.671, 3.145, 11.145], [1.97, 3.516, 8.627], [2.835, 4.085, 9.852], [10.328, 1.296, 8.804], [8.047, 4.34, 6.424], [5.395, 2.737, 9.403], [7.188, 3.207, 7.146], [5.518, 9.542, 6.117], [2.49, 1.855, 22.443], [9.489, 0.385, 23.836], [2.034, 9.743, 16.781], [5.985, 1.855, 22.447], [4.234, 4.342, 24.213], [4.24, 6.784, 24.264], [4.357, 8.477, 20.626], [4.241, 9.592, 24.209], [9.528, 6.363, 18.466], [5.808, 0.546, 18.371], [7.832, 8.32, 20.457], [2.403, 9.976, 20.127], [2.338, 6.362, 15.349], [2.355, 4.759, 16.898], [9.486, 4.383, 22.256], [9.484, 7.106, 22.45], [9.495, 9.634, 22.252], [0.58, 0.387, 19.98], [0.742, 9.589, 24.207], [0.729, 7.317, 18.87], [2.487, 4.384, 22.257], [2.543, 4.265, 20.165], [9.487, 1.858, 22.45], [5.95, 4.28, 20.083], [2.599, 8.411, 18.767], [2.488, 7.104, 22.453], [7.735, 4.342, 24.211], [0.831, 7.909, 16.955], [5.992, 7.102, 22.444], [3.296, 1.959, 14.802], [4.408, 7.233, 19.06], [4.192, 5.65, 20.188], [0.742, 1.531, 24.259], [2.49, 0.385, 23.834], [4.232, 1.833, 18.648], [7.734, 6.787, 24.271], [4.172, 0.496, 20.279], [7.097, 2.538, 14.79], [4.397, 1.669, 16.478], [2.494, 9.629, 22.252], [5.988, 5.636, 23.84], [7.736, 2.972, 22.738], [6.484, 5.92, 18.961], [5.967, 8.467, 18.524], [5.706, 3.286, 18.345], [1.801, 5.687, 18.86], [5.987, 0.387, 23.838], [7.737, 8.222, 22.735], [7.58, 3.364, 20.597], [0.735, 4.339, 24.212], [7.742, 9.595, 24.204], [2.358, 0.27, 15.105], [7.756, 7.371, 18.544], [0.737, 8.22, 22.735], [0.463, 4.566, 16.475], [0.624, 8.366, 20.561], [2.633, 0.464, 18.226], [4.235, 1.536, 24.266], [4.237, 2.975, 22.738], [4.241, 8.22, 22.737], [0.731, 6.781, 24.265], [5.988, 9.632, 22.255], [9.483, 5.635, 23.841], [6.007, 9.935, 20.089], [0.951, 3.255, 20.617], [0.738, 2.973, 22.736], [2.485, 5.634, 23.843], [4.219, 3.076, 20.522], [7.736, 1.535, 24.265], [5.989, 4.38, 22.256], [9.365, 9.909, 20.258], [9.428, 7.885, 14.316], [0.608, 9.439, 13.022], [3.613, 8.635, 16.174], [4.92, -0.034, 12.111], [2.757, 0.665, 12.232], [9.186, 9.139, 18.284], [4.345, 8.419, 11.331], [0.14, -0.139, 16.39], [9.513, 2.94, 19.122], [8.045, 9.601, 15.968], [7.751, 0.464, 20.28], [7.79, 6.866, 16.471], [-0.462, 6.472, 15.765], [8.513, 1.123, 17.382], [3.421, 5.24, 13.099], [6.439, 0.772, 16.237], [6.671, 8.565, 12.213], [7.115, 8.07, 14.405], [9.117, 10.02, 11.716], [6.156, 4.704, 16.255], [2.794, 3.356, 18.286]]}, "run_times": ["melt and quench of 2 cells with the learned potential PET-MAD, 64 runs (164 atoms): 2,105 to 6,146 s each on 4 vCPUs (AMD EPYC, Intel Xeon).", "r²SCAN relaxation, 128 runs (164 atoms): 163 to 2,644 s each on 16 vCPUs (AMD EPYC, Intel Xeon).", "HSE06 single point, 4 runs (164 atoms): 470 to 730 s each on 16 vCPUs (AMD EPYC, Intel Xeon)."]}